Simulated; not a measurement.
{"what": "Modifying a surface, as before an etch: added HF, on a rearranged form of amorphous Al₂O₃ with OH", "coverage": "8 HF molecules in the cell, which is 7.2 per nm²", "series": "The coverage changes, through 1, 2, 4, 6 and 8 in the cell.", "method": "Plane-wave PAW DFT in our DFT code, with a smooth cutoff centred on 570 eV, a Γ-centred 2×2 mesh, a dipole correction, and Gaussian smearing of 0.02 eV, extrapolated to zero. Slabs and gases were relaxed in r²SCAN+rVV10. RPBE, rev-vdW-DF2 and HSE06 are single points on the r²SCAN+rVV10 structures and lattice, and of those only rev-vdW-DF2 has dispersion. The cell keeps the untreated lattice, so a modified layer can be strained. Energies have no zero-point, thermal or spin–orbit terms, and none is a barrier. Each slab's energy had a search for lower electronic states, spin-polarised ones included (a lighter one in HSE06). Each gas is the lowest of a few shapes, in each functional's own lowest spin, which needn't be the measured ground state.", "starting_surface": "Al₃₆H₁₄O₆₁, over 110.9 Å². The slab was cut from a glass that the learned potential PET-MAD-S 1.6 quenched from the melt, and that r²SCAN+rVV10 relaxed to zero stress. Its lower part is held, and carries three split water molecules. That potential placed the water, and annealed the slab, and r²SCAN+rVV10 then chose among several forms. This is one patch of 1.1 nm² of one glass, whose sites differ from each other and from other patches'. All that, and any count in its name, describes the surface as it was first made. A further search with nothing added, on learned potentials and then in DFT, found a rearranged form, which is the start here. Its energy against the first, in eV a cell, is -0.96 in r²SCAN+rVV10, -0.97 in RPBE and -1.06 in rev-vdW-DF2. Back bonds broken: 7 Al–O. New ones: 8 Al–O. It has 2 fewer OH and 1 more H₂O. Some H has gone into the slab, down to 3.5 Å under the first form's top cation. Atoms other than H, N, O, S and halogens that lie over 1.2 Å from the first places that they best match: 1 Al (up to 1.3 Å). A real surface needn't have this form.", "search": "Basin hopping with short anneals, on the learned potentials PET-MAD-XS and PET-MAD-S (1.6), which have no spin, tried 12,275 structures, with the added atoms on the surface, in its bonds and beneath it. From the lowest, 400 more were tried on another learned potential. The lowest from a search that began on the surface as it was first made was a start and a candidate too. The lowest structures with other added elements were also tried here, first on a learned potential. The surface's own atoms could move, but none was added or lost. A structure didn't count if a molecule had come off (but for a hydride that hydrogen bonds hold), if two like added atoms had bonded, if one lay among the held atoms, or if it stood over 6 Å above the starting top. DFT calculated 21 of them and relaxed 17, with PET-MAD-S choosing the optimiser's steps. The lowest in this cell needn't be the real surface's form, nor one that it can reach.", "known_errors": "This surface's values haven't been checked against measurements. On elemental metals, r²SCAN+rVV10 overbound 14 measured adatoms by a mean 12% of their bonds (0.41 eV), and RPBE erred by 5%. Against nine measured enthalpies of reactions among main-group gases, the bare electronic energies were off by a mean 2% (0.16 eV) in r²SCAN+rVV10, 8% in RPBE, 5% in rev-vdW-DF2 and 2% in HSE06. Against four of tungsten's fluorides, which also lack spin–orbit coupling, r²SCAN+rVV10 overbound by a mean 7% (0.9 eV). Removal energies haven't been checked against measurements, and aren't etch rates. They can jump by several eV between coverages, with how well the hole heals. Of about 1,600 whose remaining atoms another calculation also reached, a fifth were over 10% lower with the rest in its lowest known form. RPBE's removal energies can be far below the others'. In one test each on Si, TiN and HfO₂, relaxing the slabs in RPBE at its own volume raised them by 1, 5 and 19% (up to 0.65 eV), which closed under a fifth of that difference. A second search, twice as hard and from another seed, ended over 0.05 eV a cell above or below the first in 3 of 78 plain overlayers, and in 33 of 76 rebuilt layers. Those 33 differed by a median 3% of the mean reaction energy (0.04 eV), and four by over 10%. On the same structures and one k-point, VASP differed from our DFT code by a mean 0.7% in both 173 reaction energies (0.01 eV) and 100 removal energies (0.03 eV). Lower structures can still have been missed. A rebuilt layer's shift of levels depends on the structure that its search ended in, which all the methods share. In 76 such layers a second search moved it by a mean 22% (0.24 eV) in r²SCAN+rVV10, and by up to 2 eV, with a change of sign. It moved 78 plain overlayers' shifts by a mean 4%, and seven of those by 0.05 to 0.5 eV.", "lowest_structure_in_r²SCAN+rVV10": "Back bonds broken in the cell: 7. Added atoms that lie beneath a neighbour, other than H on N, O or a halogen: 1. Atoms other than H, N, O, S and halogens that lie over 1.2 Å from the starting places that they best match: 2 Al (up to 2.2 Å; 2 lifted by over 1.5 Å, and at most 1.8). Still whole: 0 of the 8 HF. New bonds to the starting surface's terminal groups aren't counted, though those can take part. Formed, and still on the surface: 3 H₂O.", "reaction_energies_eV (negative is downhill)": [{"reaction": "HF(g) → HF(surface, split or whole)", "mean_from_the_starting_surface": {"r²SCAN+rVV10": -1.37, "RPBE": -0.88, "rev-vdW-DF2": -1.2, "HSE06": -1.16}, "methods_on_its_sign": "they agree", "mean_from_6_to_8_in_the_cell": {"r²SCAN+rVV10": -1.07, "RPBE": -1.3, "rev-vdW-DF2": -1.13, "HSE06": -1.05}}], "taking_off_an_atom": {"about": "The energy to take one atom of the surface into the gas, alone or with ligands from within 5 Å. PET-MAD-S ranked up to 12 unlike atoms that have enough within that reach, mostly with only their own and the nearest others, and DFT relaxed what the easiest of those left behind. That had no further search, so each value is an upper bound on its reaction's energy in this cell. A lone atom was taken from a modified site. Bonds and moves are net changes, since a like atom can drop into the hole. Only these products were tried.", "from_this_surface": [{"leaves_as": "AlF₃(g)", "its_unpaired_electrons_in_r²SCAN+rVV10": 0, "energy_eV": {"r²SCAN+rVV10": 3.34, "RPBE": 2.13, "rev-vdW-DF2": 2.88, "HSE06": 2.84}, "methods_on_the_sign": "they agree", "bonds_cut": {"Al–O": 1, "Al–F": 2}, "net_bonds_gained_by_the_rest": {"Al–O": 1}, "its_ligands": "It had 3 of its 3 ligands already.", "atoms_tried": 3, "largest_move_of_the_rest_Å": 2.9}, {"leaves_as": "H₂O(g)", "its_unpaired_electrons_in_r²SCAN+rVV10": 0, "energy_eV": {"r²SCAN+rVV10": 0.78, "RPBE": 0.35, "rev-vdW-DF2": 0.7, "HSE06": 0.61}, "methods_on_the_sign": "they agree", "its_ligands": "It had 2 of its 2 ligands already.", "atoms_tried": 7, "largest_move_of_the_rest_Å": 0.36}]}, "the_modified_layer": {"about": "All in r²SCAN+rVV10, as means over each group. For the surface's own atoms, two numbers are the values before and after the modification. Bonds are judged by distance. A back bond joins two of the starting surface's atoms, other than H and terminal groups, and counts as broken once it's 25% longer or another atom has gone into it. ICOHP (more negative for a stronger covalent bond, and not a bond energy) and the bond order ICOBI come from our DFT code's own, still provisional projection, and compare only between bonds of the same elements. Bader's charges are left out where their basins are in doubt. Löwdin's depend on the projection, and show only trends.", "added_atoms": [{"atoms": "5 F, bonded to 1 Al", "height_over_those_Å": 0.77, "Bader_charge_e": -0.87, "Löwdin_charge_e": -0.54, "F–Al": {"length_Å": 1.701, "range_Å": [1.67, 1.75], "ICOHP_eV": -6.91, "ICOBI": 0.54}}, {"atoms": "2 F, bonded to 2 Al", "height_over_those_Å": 0.31, "Bader_charge_e": -0.91, "Löwdin_charge_e": -0.47, "F–Al": {"length_Å": 1.837, "range_Å": [1.77, 1.89], "ICOHP_eV": -4.9, "ICOBI": 0.36}}, {"atoms": "1 F, bonded to 2 Al, with at least one of those over 0.6 Å above it", "height_over_those_Å": 0.56, "Bader_charge_e": -0.91, "Löwdin_charge_e": -0.49, "F–Al": {"length_Å": 1.853, "range_Å": [1.82, 1.89], "ICOHP_eV": -4.89, "ICOBI": 0.35}}, {"atoms": "8 H, bonded to 1 O", "height_over_those_Å": 0.25, "Bader_charge_e": 0.63, "Löwdin_charge_e": 0.4, "H–O": {"length_Å": 0.977, "ICOHP_eV": -9.35, "ICOBI": 0.74}}], "lowest_and_highest_added_atom_over_the_starting_top_Å": [-4.75, 1.43], "mean_distance_to_the_nearest_like_added_atom_Å": {"H": 2.58, "F": 2.56}, "the_surface's_atoms": [{"atoms": "3 Al, bonded to 1 F of the added atoms", "rise_Å": 0.07, "Bader_charge_e": [2.58, 2.6], "change_of_Löwdin_charge_e": 0.02, "back_bonds_an_atom": {"before": 4.3, "kept": 3.7, "broken": 0.7}, "kept_back_bonds": {"to": "O", "length_Å": [1.816, 1.809], "ICOHP_eV": [-5.75, -5.9], "ICOBI": [0.538, 0.538]}}, {"atoms": "1 Al, bonded to 2 F of the added atoms", "rise_Å": 0.11, "Bader_charge_e": [2.58, 2.61], "change_of_Löwdin_charge_e": 0.04, "back_bonds_an_atom": {"before": 3.0, "kept": 3.0}, "kept_back_bonds": {"to": "O", "length_Å": [1.766, 1.835], "ICOHP_eV": [-5.95, -5.3], "ICOBI": [0.557, 0.479]}}, {"atoms": "1 lifted Al, bonded to 2 F of the added atoms", "rise_Å": 1.54, "Bader_charge_e": [2.59, 2.6], "change_of_Löwdin_charge_e": 0.15, "back_bonds_an_atom": {"before": 5.0, "kept": 2.0, "broken": 3.0}, "kept_back_bonds": {"to": "O", "length_Å": [1.934, 1.796], "ICOHP_eV": [-4.61, -5.63], "ICOBI": [0.434, 0.536]}}, {"atoms": "1 lifted Al, bonded to 4 F of the added atoms", "rise_Å": 1.77, "Bader_charge_e": [2.57, 2.62], "change_of_Löwdin_charge_e": 0.17, "back_bonds_an_atom": {"before": 3.0, "kept": 1.0, "broken": 2.0}, "kept_back_bonds": {"to": "O", "length_Å": [1.832, 1.787], "ICOHP_eV": [-5.55, -5.53], "ICOBI": [0.533, 0.519]}}, {"atoms": "6 O, bonded to 1 H of the added atoms", "rise_Å": 0.06, "Bader_charge_e": [-1.62, -1.44], "change_of_Löwdin_charge_e": 0.11, "back_bonds_an_atom": {"before": 2.0, "kept": 1.3, "broken": 0.7}, "kept_back_bonds": {"to": "Al", "length_Å": [1.869, 1.833], "ICOHP_eV": [-5.38, -5.46], "ICOBI": [0.493, 0.474]}}, {"atoms": "1 lifted O, bonded to 2 H of the added atoms", "rise_Å": 4.06, "Bader_charge_e": [-1.72, -1.2], "change_of_Löwdin_charge_e": 0.15, "back_bonds_an_atom": {"before": 3.0, "kept": 0.0, "broken": 3.0}}], "broken_back_bonds_in_the_cell": 7, "held_by_hydrogen_bonds_alone": {"H₂O": 3}}, "levels_eV": {"about": "The edges are the highest filled and lowest empty levels on the mesh, from the vacuum over the top face. The whole slab's are often states of its untreated back, so the upper half's take only levels with a third or more of their weight above about the starting slab's middle, and can jump by 1 eV or more as a level crosses that share. They are a thin slab's, which may be surface states, and aren't the bulk's ionisation energy or electron affinity.", "edges": {"r²SCAN+rVV10": {"before": {"whole_slab": [-5.89, -1.68], "upper_half": [-5.89, -1.68]}, "after": {"whole_slab": [-7.71, -3.05], "upper_half": [-7.94, -3.05]}}, "HSE06": {"before": {"whole_slab": [-6.72, -1.47], "upper_half": [-6.72, -1.47]}, "after": {"whole_slab": [-8.59, -2.86], "upper_half": [-8.82, -2.23]}}}, "rise_of_the_vacuum_level_over_the_held_atoms'_potential": {"r²SCAN+rVV10": 1.61, "RPBE": 1.58, "rev-vdW-DF2": 1.54, "HSE06": 1.67}}, "other_structures": {"others_that_r²SCAN+rVV10_relaxed_to_within_0.01_to_0.2_eV_a_cell": 4, "some_with_other_sites_or_bonds (which needn't be the next lowest)": [{"r²SCAN+rVV10_energy_above_this_one_eV_a_cell": 0.21, "added_atoms": "8 H bonded to 1 O; 5 F bonded to 2 Al; 3 F bonded to 1 Al. Broken bonds of the surface's own: 6."}]}, "structure": {"about": "Relaxed in r²SCAN+rVV10, in Cartesian Å, and without its 35 deepest atoms.", "cell": [[10.363, 0.0, 0.0], [-0.074, 10.699, 0.0], [0.0, 0.0, 31.0]], "added": ["H 4.96 0.14 15.12", "F 6.50 1.14 14.68", "H 4.49 9.47 14.58", "F 8.79 1.48 13.36", "H 0.70 10.14 13.33", "F 4.87 8.12 13.06", "F 10.30 3.40 12.97", "F 7.58 10.01 12.77", "F 4.88 5.37 12.69", "H 2.75 10.32 12.63", "F 5.40 0.36 12.48", "H 3.80 4.19 11.76", "H 6.67 9.74 11.49", "H 10.02 10.31 11.12", "F 6.30 4.43 10.74", "H 5.97 5.18 8.93"], "others": ["O 4.15 10.21 15.09", "H 2.96 0.02 14.13", "O 2.32 0.06 13.36", "H 9.46 10.04 13.30", "Al 7.01 0.89 13.11", "H 8.83 5.03 12.93", "O 10.27 9.71 12.92", "O 8.15 4.56 12.43", "H 8.61 7.71 12.32", "H 1.78 1.19 12.29", "H 1.00 2.56 12.23", "Al 8.84 2.87 12.17", "Al 4.81 6.87 11.95", "H 0.40 8.65 11.86", "O 7.16 2.14 11.85", "O 8.84 6.93 11.81", "O 1.40 1.85 11.65", "O 3.33 9.80 11.17", "Al 7.59 5.71 11.14", "O 3.25 6.90 11.09", "O 3.14 4.06 11.06", "O 0.76 8.23 11.03", "O 6.31 6.98 10.95", "Al 4.77 0.05 10.72", "Al 2.48 8.44 10.66", "O 6.20 9.71 10.62", "O 0.61 5.59 10.62", "O 4.59 1.83 10.61", "Al 6.15 2.67 10.53", "O 9.51 2.86 10.50", "Al 2.35 5.47 10.38", "O 10.01 0.03 10.24", "Al 9.86 7.10 10.24", "Al 3.03 2.59 9.86", "Al 0.48 1.65 9.85", "Al 6.83 8.26 9.81", "Al 10.22 4.28 9.65", "O 8.60 5.67 9.64", "O 8.57 8.46 9.64", "O 2.19 1.00 9.42", "O 1.36 3.27 9.38", "O 6.84 2.55 8.99", "O 2.40 8.65 8.90", "Al 9.10 9.97 8.79", "O 4.54 10.53 8.68", "O 2.58 5.77 8.65", "O 4.13 3.36 8.63", "O 5.30 5.79 8.61", "Al 2.77 10.37 8.51", "O 0.08 7.06 8.49", "H 4.95 2.87 8.42", "O 7.59 0.01 8.27", "O 9.77 1.29 8.25", "O 6.17 8.33 8.17", "Al 1.78 7.21 8.05", "Al 8.00 1.75 8.03", "O 9.98 4.50 7.86", "Al 8.96 5.99 7.76", "Al 5.97 10.08 7.70", "Al 4.01 4.95 7.60", "O 9.97 9.60 7.25", "Al 5.88 6.84 7.18", "O 7.27 5.50 7.12", "O 1.94 10.63 6.96", "Al 0.95 4.02 6.78", "Al 0.23 0.58 6.74", "O 4.10 6.63 6.67", "O 2.73 4.05 6.62", "O 7.60 2.53 6.50", "O 9.01 7.10 6.36", "O 1.59 7.61 6.33", "O 0.80 2.33 6.24", "O 5.13 4.17 6.17", "Al 10.31 8.27 6.16", "Al 6.88 4.15 6.11", "O 5.97 10.43 5.97"]}, "run_times": ["r²SCAN+rVV10 relaxation of the starting surface in our DFT code, with other functionals' single points, 2 runs (111 atoms): 386 to 789 s each on 16 vCPUs (AMD EPYC, Intel Xeon).", "r²SCAN+rVV10 relaxations of a gas in our DFT code, with other functionals' single points, 3 runs (2 to 4 atoms): 85 to 1,851 s each on 8 vCPUs (AMD EPYC).", "r²SCAN+rVV10 relaxations with the treatment undone, in our DFT code (111 atoms): 96 s on 16 vCPUs (AMD EPYC).", "HSE06 single points in our DFT code, from r²SCAN+rVV10's states, 2 runs (111 to 127 atoms): 566 to 2,569 s each on 32 vCPUs (AMD EPYC 9755, Intel Xeon).", "basin hopping on the learned potentials PET-MAD-XS and PET-MAD-S (1.6), 2 runs (127 atoms): 2,527 to 5,490 s each on 16 vCPUs (AMD EPYC, Intel Xeon).", "random changes to structures, with no calculation, 2 runs: 8 to 10 s each on 4 vCPUs (AMD EPYC).", "relaxations with a learned potential, and not DFT, 3 runs (127 atoms): 3 to 53 s each on one shared H100.", "r²SCAN+rVV10 relaxations of a coverage's candidates in our DFT code, with other functionals' single points (127 atoms): 4,594 s on 16 vCPUs (Intel Xeon).", "r²SCAN+rVV10 relaxations of the surfaces that products leave behind, in our DFT code, with other functionals' single points (124 atoms): 1,114 s on 16 vCPUs (Intel Xeon)."]}